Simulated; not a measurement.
{"material": "amorphous SiO₂/largely crystalline HfO₂ with an oxide layer of 75% Ca and 25% Mg", "family": "dipole layers between amorphous silica and largely crystalline hafnia", "design": {"dopant": "Ca", "codopant": "Mg", "share": 25}, "added_cations_1e14_per_cm2": {"Ca": 5.44, "Mg": 1.81}, "method": "Learned potentials made this structure. NEP89 quenched the two films, and PET-MAD relaxed them, and then, with every mass set to 25 u, melted the middle of the stack at 5000 K, held it at 3200 K for 4.5 ps, cooled it to 1400 K in 9 ps and then to 100 K, and relaxed it. r²SCAN at 500 eV (PAW, Γ point, dipole correction) then relaxed it for up to 12 steps, towards 0.12 eV/Å. Atoms tagged 0 stayed where the potentials put them, and those tagged 2 moved as one body. The undoped stacks' and crystalline oxides' values were calculated beforehand in the DFT code, with the same PAW files. A threshold shift is the vacuum step of a blank, which is the same stack with a layer of HfO₂, less this stack's.", "check_against_measurements": "This method missed its check: for six elements, differences between mean shifts were 0.32 V off, where 0.25 was allowed and predicting no change gives 0.44. That supports a large change's direction, and not its size. The other quantities are unchecked. No measured shift was compared for Ca.", "limits": "There is no silicon channel, gate metal or fixed charge, and the layer was put at the interface by hand. The potentials have no explicit long-range electrostatics. PET-MAD's energies favour large dipoles more than r²SCAN's do, so it probably exaggerates differences between layers. The slab's free faces can set its gap. The melt's height is fixed by an assumed volume for each oxide, which the added thickness mostly repeats.", "note": "This is one small glass. Its step scatters from glass to glass by 0.6 to 1.2 V, depending on the layer, so only the mean of many is a prediction. A state's shares are as the DFT code divides it among the atoms, and another division would give other shares.", "zero_of_the_shifts": "The blank only adds HfO₂ to HfO₂, which should shift nothing, yet its vacuum step lies 0.26 ± 0.05 V from that of the stack with no layer, for an unknown cause. So the zero of these shifts is unsure by about that much, and those from the blank were mostly more negative than the measured ones.", "threshold_shift_of_all_cells_V": {"mean": -0.756, "standard_error": 0.079, "cells": 127, "mean_from_the_stack_with_no_layer": -0.495}, "r2SCAN": {"vacuum_step_hafnia_less_silica_eV": -1.133, "slab_gap_eV": 4.422, "highest_filled_state_shares": {"O": 0.95, "Si": 0.0, "Hf": 0.05, "Ca": 0.0, "Mg": 0.0}, "lowest_empty_state_shares": {"O": 0.41, "Si": 0.0, "Hf": 0.54, "Ca": 0.05, "Mg": 0.0}, "threshold_shift_V": -0.493, "largest_force_left_eV_per_angstrom": 0.061, "dopants": {"Ca": {"effective_coordination_number": 4.89, "oxygen_bond_angstrom": 2.344, "share_of_its_oxygens_on_Si": 0.52, "share_of_its_oxygens_on_Hf": 0.68}, "Mg": {"effective_coordination_number": 4.56, "oxygen_bond_angstrom": 2.058, "share_of_its_oxygens_on_Si": 0.3, "share_of_its_oxygens_on_Hf": 0.8}}, "Si_O_Si_bridges": 41, "oxygens_on_one_Si": 14, "O_O_bonds": 0}, "structure_from_the_learned_potentials": {"cell_angstrom": [10.5, 10.5, 28.0], "elements": "O Si O O O O O O O O O O O Si Si Si O O Si Si O O O O Si Si O Si Si O Si O Si O O O O Si O Si Si O O O Si O O O O O Si O O O O O O O Si O Si O Si O O Si Si Si Si O O O O Hf O O O Hf O O O Hf O O Hf O O Hf Hf O O Hf O O O O Hf O O O O Hf Hf O Hf O Hf Hf O Hf O O O Hf O O Hf O O Hf O O O Hf Hf O Hf O O O O Hf Hf O O Hf O O O O O Hf O O O Ca O O O Ca O Mg O O Ca Mg Ca O Ca Ca", "tags": "1001100011101111001100100000111001101100011111010110100111100001110011001211212221112211222111111221212222212112122211212211211122122112211122211111111111111111", "positions_angstrom": [[5.261, 7.829, 9.276], [8.002, 7.991, 5.989], [7.133, 3.147, 7.36], [7.796, 6.676, 9.448], [7.415, 3.982, 13.58], [8.863, 3.274, 5.452], [6.727, 7.056, 5.603], [1.797, 2.548, 8.439], [0.078, 2.085, 13.265], [2.307, 6.278, 17.285], [4.604, 7.632, 12.475], [3.029, 1.208, 6.525], [9.296, 8.362, 12.478], [9.825, 4.953, 15.997], [0.975, 2.589, 12.033], [3.985, 8.419, 13.806], [7.755, 9.486, 5.328], [6.931, 1.698, 5.103], [4.488, 6.15, 11.694], [0.419, 5.575, 11.876], [6.109, 5.636, 7.735], [7.339, 0.576, 7.464], [0.306, 2.235, 10.559], [2.779, 5.827, 8.341], [5.842, 5.8, 6.148], [6.678, 1.872, 8.231], [9.803, 2.257, 7.908], [6.895, 0.259, 5.905], [4.658, 9.322, 9.57], [9.346, 5.462, 14.581], [8.28, 5.323, 13.336], [10.271, 7.116, 8.12], [10.006, 3.238, 6.59], [9.31, 5.309, 12.051], [6.304, 1.416, 12.297], [5.298, 10.439, 5.907], [5.662, 5.743, 10.588], [6.864, 0.744, 10.964], [10.113, 4.796, 7.035], [2.876, 5.554, 6.741], [8.895, 7.682, 8.779], [7.116, 1.854, 9.781], [8.35, 0.096, 11.465], [5.895, 10.097, 10.31], [9.521, 9.389, 11.297], [1.245, 4.179, 12.165], [8.03, 8.326, 7.574], [3.154, 6.356, 10.818], [1.516, 6.285, 6.156], [2.578, 9.278, 13.686], [1.698, 9.585, 10.006], [4.183, 9.732, 8.073], [0.671, 9.699, 11.307], [0.881, 2.665, 5.94], [4.234, 6.1, 6.018], [9.274, 8.837, 9.807], [1.082, 6.571, 12.949], [1.766, 8.111, 9.348], [2.08, 6.541, 9.648], [3.01, 3.944, 6.548], [10.464, 6.344, 6.697], [6.355, 4.455, 5.333], [4.367, 0.51, 7.111], [2.4, 1.852, 12.445], [0.995, 0.2, 9.007], [6.188, 6.461, 9.208], [2.219, 2.569, 6.859], [7.271, 3.165, 5.747], [0.504, 1.78, 9.004], [0.715, 5.915, 10.3], [9.401, 7.14, 5.69], [5.075, 1.674, 8.013], [8.971, 3.734, 16.713], [9.2, 9.87, 22.469], [3.696, 1.19, 14.945], [5.384, 9.189, 16.952], [5.7, 8.407, 21.075], [9.273, 5.438, 18.904], [2.2, 0.63, 20.889], [2.2, 3.155, 21.077], [7.45, 0.664, 22.844], [5.332, 0.345, 15.674], [7.553, 6.967, 19.064], [3.901, 3.961, 15.242], [7.449, 7.288, 21.365], [3.948, 5.914, 22.836], [7.209, 6.508, 13.524], [3.893, 7.549, 17.179], [2.2, 9.872, 22.47], [3.951, 8.722, 22.896], [9.198, 0.624, 20.886], [7.342, 2.596, 17.356], [7.567, 1.768, 19.18], [10.472, 10.185, 13.997], [0.922, 1.058, 15.957], [4.414, 7.257, 19.108], [9.878, 10.007, 15.888], [3.95, 0.664, 22.84], [2.2, 8.405, 21.078], [3.294, 9.735, 10.433], [5.7, 5.881, 20.884], [0.458, 2.58, 17.404], [3.95, 2.039, 21.369], [9.2, 3.15, 21.08], [5.7, 4.624, 22.465], [7.447, 3.474, 22.895], [3.948, 7.29, 21.367], [4.099, 3.172, 17.025], [7.449, 8.722, 22.892], [7.252, 8.243, 17.373], [6.866, 1.564, 15.441], [0.451, 3.471, 22.895], [6.023, 4.054, 16.933], [5.701, 9.873, 22.469], [9.201, 8.401, 21.077], [0.447, 5.912, 22.845], [9.029, 0.305, 18.896], [9.641, 6.246, 17.026], [9.203, 5.874, 20.884], [1.729, 0.733, 14.116], [2.194, 5.878, 20.886], [3.95, 3.474, 22.895], [0.151, 1.592, 19.146], [0.879, 7.765, 17.538], [0.449, 7.285, 21.37], [7.557, 4.347, 18.904], [5.895, 5.498, 18.694], [4.139, 4.482, 18.64], [0.45, 8.721, 22.897], [7.449, 5.915, 22.836], [7.301, 9.648, 18.718], [2.199, 4.622, 22.468], [7.449, 2.037, 21.37], [0.276, 6.988, 19.299], [2.353, 2.762, 17.798], [0.45, 2.036, 21.369], [5.7, 3.156, 21.075], [5.23, 9.425, 14.183], [0.32, 4.246, 18.741], [9.916, 9.265, 17.858], [5.702, 0.63, 20.888], [9.2, 4.622, 22.469], [0.448, 0.662, 22.841], [5.204, 1.48, 17.483], [0.437, 8.273, 15.635], [5.715, 5.353, 14.855], [2.547, 8.9, 17.619], [5.93, 6.667, 16.963], [8.021, 9.107, 15.695], [5.097, 10.084, 19.009], [9.036, 1.174, 17.037], [0.587, 8.331, 13.557], [3.831, 7.278, 14.997], [0.77, 4.255, 15.92], [7.298, 8.617, 13.451], [2.193, 4.938, 18.957], [8.234, 1.978, 13.533], [4.366, 5.019, 12.819], [2.297, 5.378, 14.547], [4.495, 2.741, 13.148]]}, "structure_after_r2SCAN": {"cell_angstrom": [10.5, 10.5, 28.0], "elements": "O Si O O O O O O O O O O O Si Si Si O O Si Si O O O O Si Si O Si Si O Si O Si O O O O Si O Si Si O O O Si O O O O O Si O O O O O O O Si O Si O Si O O Si Si Si Si O O O O Hf O O O Hf O O O Hf O O Hf O O Hf Hf O O Hf O O O O Hf O O O O Hf Hf O Hf O Hf Hf O Hf O O O Hf O O Hf O O Hf O O O Hf Hf O Hf O O O O Hf Hf O O Hf O O O O O Hf O O O Ca O O O Ca O Mg O O Ca Mg Ca O Ca Ca", "tags": "1001100011101111001100100000111001101100011111010110100111100001110011001211212221112211222111111221212222212112122211212211211122122112211122211111111111111111", "positions_angstrom": [[5.23, 7.759, 9.252], [8.002, 7.991, 5.989], [7.133, 3.147, 7.36], [7.79, 6.706, 9.478], [7.372, 3.67, 13.318], [8.863, 3.274, 5.452], [6.727, 7.056, 5.603], [1.797, 2.548, 8.439], [0.122, 1.845, 13.203], [2.39, 5.879, 16.983], [4.722, 7.432, 12.315], [3.029, 1.208, 6.525], [9.325, 8.197, 12.295], [9.89, 4.533, 15.736], [0.998, 2.369, 11.968], [4.044, 8.17, 13.633], [7.755, 9.486, 5.328], [6.931, 1.698, 5.103], [4.507, 5.953, 11.583], [0.406, 5.328, 11.743], [6.109, 5.636, 7.735], [7.339, 0.576, 7.464], [0.275, 2.059, 10.516], [2.779, 5.827, 8.341], [5.842, 5.8, 6.148], [6.678, 1.872, 8.231], [9.803, 2.257, 7.908], [6.895, 0.259, 5.905], [4.678, 9.264, 9.541], [9.333, 5.043, 14.348], [8.268, 4.991, 13.104], [10.271, 7.116, 8.12], [10.006, 3.238, 6.59], [9.3, 5.022, 11.828], [6.289, 1.209, 12.258], [5.298, 10.439, 5.907], [5.657, 5.585, 10.466], [6.897, 0.642, 10.912], [10.113, 4.796, 7.035], [2.876, 5.554, 6.741], [8.895, 7.682, 8.779], [7.119, 1.811, 9.779], [8.397, 0.042, 11.438], [5.967, 9.993, 10.224], [9.57, 9.346, 11.238], [1.265, 3.958, 12.048], [8.03, 8.326, 7.574], [3.128, 6.232, 10.811], [1.516, 6.285, 6.156], [2.638, 9.015, 13.496], [1.737, 9.549, 9.956], [4.183, 9.732, 8.073], [0.708, 9.686, 11.246], [0.881, 2.665, 5.94], [4.234, 6.1, 6.018], [9.307, 8.891, 9.722], [1.039, 6.306, 12.837], [1.766, 8.045, 9.38], [2.068, 6.472, 9.647], [3.01, 3.944, 6.548], [10.464, 6.344, 6.697], [6.355, 4.455, 5.333], [4.367, 0.51, 7.111], [2.431, 1.636, 12.33], [1.076, 0.148, 8.914], [6.197, 6.428, 9.188], [2.219, 2.569, 6.859], [7.271, 3.165, 5.747], [0.518, 1.713, 8.954], [0.712, 5.763, 10.198], [9.401, 7.14, 5.69], [5.075, 1.674, 8.013], [9.051, 3.301, 16.443], [9.319, 9.373, 22.218], [3.752, 0.914, 14.862], [5.459, 8.784, 16.721], [5.819, 7.91, 20.825], [9.355, 5.038, 18.643], [2.319, 0.132, 20.638], [2.32, 2.658, 20.827], [7.57, 0.166, 22.594], [5.396, 0.011, 15.532], [7.649, 6.53, 18.809], [3.962, 3.649, 15.021], [7.568, 6.791, 21.115], [4.067, 5.417, 22.586], [7.24, 6.203, 13.312], [3.974, 7.147, 16.947], [2.319, 9.375, 22.22], [4.07, 8.225, 22.646], [9.317, 0.127, 20.635], [7.419, 2.206, 17.177], [7.67, 1.327, 18.971], [10.531, 9.911, 13.818], [1.025, 0.645, 15.811], [4.523, 6.81, 18.864], [9.941, 9.627, 15.683], [4.069, 0.167, 22.59], [2.319, 7.908, 20.828], [3.327, 9.685, 10.412], [5.82, 5.384, 20.633], [0.524, 2.175, 17.183], [4.069, 1.542, 21.119], [9.319, 2.653, 20.83], [5.819, 4.126, 22.215], [7.566, 2.977, 22.645], [4.068, 6.793, 21.117], [4.166, 2.759, 16.758], [7.568, 8.225, 22.642], [7.333, 7.83, 17.116], [6.932, 1.201, 15.279], [0.57, 2.974, 22.645], [6.093, 3.644, 16.687], [5.82, 9.376, 22.218], [9.321, 7.904, 20.827], [0.566, 5.415, 22.595], [9.116, -0.125, 18.658], [9.733, 5.831, 16.759], [9.322, 5.376, 20.634], [1.8, 0.441, 13.966], [2.313, 5.381, 20.636], [4.07, 2.976, 22.644], [0.265, 1.137, 18.896], [0.968, 7.366, 17.292], [0.568, 6.788, 21.12], [7.65, 3.907, 18.636], [5.977, 5.064, 18.435], [4.228, 4.071, 18.381], [0.57, 8.224, 22.646], [7.568, 5.418, 22.586], [7.388, 9.219, 18.463], [2.319, 4.125, 22.218], [7.568, 1.54, 21.12], [0.39, 6.541, 19.039], [2.412, 2.459, 17.553], [0.569, 1.539, 21.119], [5.819, 2.659, 20.824], [5.275, 9.176, 14.001], [0.372, 3.821, 18.505], [10.001, 8.84, 17.633], [5.822, 0.133, 20.638], [9.319, 4.124, 22.218], [0.567, 0.164, 22.59], [5.268, 1.08, 17.343], [0.528, 7.92, 15.404], [5.783, 5.011, 14.658], [2.637, 8.486, 17.433], [6.011, 6.26, 16.707], [8.092, 8.718, 15.453], [5.155, 9.587, 18.805], [9.101, 0.766, 16.813], [0.619, 8.066, 13.381], [3.885, 7.002, 14.781], [0.839, 3.862, 15.638], [7.284, 8.304, 13.212], [2.268, 4.495, 18.659], [8.286, 1.702, 13.461], [4.373, 4.801, 12.676], [2.353, 5.085, 14.357], [4.529, 2.507, 12.983]]}, "run_times": ["melt and quench of 2 cells with the learned potential PET-MAD, 64 runs (160 atoms): 1,933 to 5,438 s each on 4 vCPUs (AMD EPYC, Intel Xeon).", "r²SCAN relaxation, 127 runs (160 atoms): 93 to 488 s each on 16 vCPUs (AMD EPYC, Intel Xeon).", "HSE06 single point, 4 runs (160 atoms): 426 to 916 s each on 16 vCPUs (AMD EPYC, Intel Xeon)."]}